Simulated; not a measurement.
{"formula": "CsPbI3", "space_group": "Pnma", "property": "relaxed structure and ground state", "method": {"name": "r²SCANh", "program": "dft", "in_general": "The crystal is relaxed with density functional theory in a plane-wave PAW code, using r²SCANh, a hybrid of r²SCAN with a tenth of exact exchange, with spin. DFT starts from a learned potential's guess (PET-MAD or PET-OMat) where that lies near the starting structure, and from the starting structure too where the guess goes far. A few collinear magnetic orders are tried wherever a moment survives, and the relaxation keeps the starting symmetry unless such an order lowers it. All this is at 0 K, for perfectly ordered crystals, without zero-point energy, spin–orbit coupling, a Hubbard U or long-range dispersion forces. Here r²SCAN relaxes each crystal first and searches its magnetic orders. r²SCANh then relaxes it again on a coarser k-mesh, and its energy is corrected to the usual mesh by the change that r²SCAN shows between the two. That leaves an error of about 2 meV per atom in an insulator, and up to 20 in a metal. Where both functionals give a crystal no moments and a gap of over 0.15 eV, and r²SCAN shows that the coarser mesh displaces its structure, that is corrected in the same way.", "caveats": ["Spin–orbit coupling, which is left out, may narrow this gap. In our tests on 186 insulators with lead, pooled over methods from PBE and r²SCAN to hybrids and G₀W₀, it took 0.3 eV off the gap in the median, and up to 1.4.", "Two forms have this group. This is the black perovskite, and the yellow form is calculated apart."]}, "values": {"volume_Å3_per_atom": 48.69, "density_g_per_cm3": 4.92, "formation_energy_eV_per_atom": -1.218, "band_gap_eV": 2.53, "least_direct_gap_eV": 2.53, "magnetic_order": "none"}, "structure": {"cell": {"a": 9.062, "b": 12.559, "c": 8.556}, "sites": [["Cs", "4c", 0.078, 0.25, 0.4718], ["Pb", "4a", 0, 0, 0], ["I", "4c", 0.4938, 0.25, 0.5798], ["I", "8d", 0.1967, 0.5391, 0.691]], "relaxed_in": "r²SCANh", "starting_structure": "a measured one from the Crystallography Open Database", "before_relaxation": {"space_group": "Pnma", "cell": {"a": 8.864, "b": 12.484, "c": 8.578}, "sites": [["Cs", "4c", 0.0616, 0.25, 0.4799], ["Pb", "4a", 0, 0, 0], ["I", "4c", 0.497, 0.25, 0.5646], ["I", "8d", 0.1987, 0.5327, 0.6955]]}}, "measured": ["Measured at 295 K: a = 8.864 Å, b = 12.484 Å and c = 8.578 Å (Straus et al., Journal of the American Chemical Society, 2019; COD 4127359). The relaxed volume is 2.6% larger. In the measured cell, the relaxed fractional coordinates put every atom within 0.17 Å of its measured place."], "notes_on_the_results": {"notes": ["Relaxed CsPbI₃: space group Pnma, 20 atoms in the primitive cell, 48.69 Å³ per atom, 4.92 g/cm³", "Neighbours: Cs has 8 I at 3.88 to 4.23 Å [1 more I at 4.78 Å]. Pb has 6 I (2 at 3.21, 2 at 3.23 and 2 at 3.24 Å) [PbI₆ octahedron]. I1 has 2 Pb at 3.21 Å (155° apart) and 2 Cs at 3.88 and 3.91 Å. I2 has 2 Pb at 3.23 and 3.24 Å (149° apart) and 3 Cs (1 at 3.89, 1 at 4.12 and 1 at 4.23 Å).", "DFT ends in this structure both from the starting structure and from a learned potential's guess. Those two relaxations were in r²SCAN, from whose result r²SCANh went on.", "Formation energy: −1.218 eV per atom, from bcc Cs (space group Im-3m), fcc Pb (space group Fm-3m) and solid I₂ (space group Cmce).", "Magnetism: no moments.", "r²SCAN had relaxed the crystal to 48.84 Å³ per atom.", "Band gap (r²SCANh): 2.53 eV, direct, at Γ. Spin–orbit coupling, which is left out, may narrow this gap. In our tests on 186 insulators with lead, pooled over methods from PBE and r²SCAN to hybrids and G₀W₀, it took 0.3 eV off the gap in the median, and up to 1.4. On this structure r²SCAN's gap is 2.10 eV, and direct."]}, "run_times": {"this_calculation": ["r²SCAN single point, 3 runs (20 atoms): from 22 s (8 k-points) to 1.7 min (18 k-points, spin-polarised) on 4 vCPUs (Intel Xeon), summing to 3.3 min.", "r²SCAN single point (20 atoms, 54 k-points): 11 s on 16 vCPUs (AMD EPYC).", "r²SCAN relaxation, 2 runs (20 atoms): 13 s (12 k-points, 5 steps) and 25 s (54 k-points, 4 steps) on 16 vCPUs (AMD EPYC).", "r²SCAN relaxation (20 atoms, 8 k-points, 4 steps): 63 s on 4 vCPUs (Intel Xeon).", "r²SCANh relaxation (20 atoms, 8 k-points, 4 steps): 52 s on 32 vCPUs (AMD EPYC).", "r²SCAN single point with band energies (20 atoms, 12 k-points, bands at 47 k-points): 34 s on 16 vCPUs (Intel Xeon).", "r²SCAN single point with band energies (20 atoms, 12 k-points, bands at 4 k-points): 37 s on 4 vCPUs (Intel Xeon).", "r²SCANh single point (20 atoms, 8 k-points): 16 s on 32 vCPUs (AMD EPYC).", "Together these used 78 vCPU-minutes."]}}